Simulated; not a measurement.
{"material": "A free film of monoclinic (P2₁/c) ZrO2 with (-111) faces, 6 layers of cations thick, at its crystal's own lattice, bare, doped with 1 × (2 Nd for Zr and 1 O vacancy) in the cell", "series": ["A free film of monoclinic (P2₁/c) ZrO2 with (-111) faces, 6 layers of cations thick, at its crystal's own lattice, bare, doped with 1 × (a dopant's neutral group) in the cell. What changes is the dopant.", "A free film of a compound in the phase monoclinic (P2₁/c) with (-111) faces, 6 layers of cations thick, at its crystal's own lattice, bare, doped with 1 × (2 Nd for the host's cation and 1 O vacancy) in the cell. What changes is the compound.", "A free film of ZrO2, 6 layers of cations thick, with 4 in each, at its crystal's own lattice, doped with 1 × (2 Nd for Zr and 1 O vacancy) in the cell. What changes is the phase and its face."], "method": "Plane-wave PAW DFT in VASP 6.6.1, with static nuclei and a 600 eV cutoff, on a neutral periodic film of Zr22Nd2O47 with 14 Å of vacuum and a dipole correction. It was cut from the crystal's r²SCAN+rVV10 structure (indexed on a cell of 5.130, 5.234 and 5.291 Å at 90.0°, 99.1° and 90.0°), with a face of 6.760 × 7.328 Å at 63.6°. The 4f shell of Nd is held in the core. Energies are on a 1×2 k-mesh that is shifted off Γ. Levels are on a 2×2 one with Γ, which can miss a band's edge, and so are HSE06's energies, as differences from r²SCAN+rVV10's. One-shot HSE06 is HSE06's energy and levels on r²SCAN+rVV10's orbitals, without self-consistency. There is no vibrational energy, substrate or electrode. The cell has 24 cation sites, 4 in each layer, so the dopants aren't dilute. At each depth the learned potential PET-MAD, with an electrostatic term of ours, searched their sites and surroundings, from the undoped film's r²SCAN+rVV10 structure. The dopants stay in the named layers of cations, or for an anion beside them, and anything that only balances their charge may lie about a layer further. The middle is only 2 layers under a face's, so it isn't the bulk. It is both central layers, which dopants may share, so the sign of the vacuum's step there can depend on which the search took. r²SCAN+rVV10 relaxed the lowest few, with every atom free and steps from PET-MAD, and the other functionals' values are single points on the lowest that keeps the phase, or failing that the lowest. For the solution energy the undoped film takes up 2 cations of hexagonal Nd2O3 and gives off 2 cations of monoclinic ZrO2. By our own mark, a doped film keeps its phase if the bonds of the half of its cations that lie furthest from the dopants are, as vectors, within 0.16 Å of the undoped film's on average.", "known_errors": ["r²SCAN+rVV10's segregation energies, against 4 estimated from annealed surfaces (Y in ZrO2 and Al2O3, Ca in MgO and Mg in Al2O3): 143% off on average (our mark is 50%), and 3 are too large in size; 4 of 4 have the right sign. This missed our marks. Their trends across dopants, and the solution energies, are unchecked.", "The crystals' ionisation energies in HSE06, one-shot or self-consistent, against 9 from photoemission on oxides and GaN: 7% off on average (our mark is 10%), and 3 are too large in size; the changes between them are 71% off (mark 50%), and 24 of 27 go the right way. This missed our marks.", "A search with twice the effort, from another seed, found a lower form, by over 0.05 eV a cell, in 3 of 35 of the dopants' depths that keep their phase. The largest gain was 1.05 eV a cell, or 70% of their mean solution energy.", "In PBEsol, Quantum ESPRESSO's energies for each area differ from VASP's by 1.1% on average, in 82 of our bare films.", "On average over the 319 of our bare ZrO2 films that had both, one-shot HSE06 differs from self-consistent HSE06 by 0.2% in the energy for each area, +0.05 eV (+0.6%) in the ionisation energy and +0.12 eV (+2.4%) in the gap.", "A dopant's own empty level may be further off. One-shot gaps are wider than self-consistent ones by 10% in TiO2, 32% in CeO2, and within 5% of them in our other compounds that had both.", "A doped film often has several nearly tied forms, and which is lowest can change the vacuum's step by 1 eV, or as much as its whole size."], "doubts": ["Some of these results are doubtful; see the notes after them."], "thickness_at_the_crystal's_density_nm": 1.9, "segregation_energy_eV_per_Nd": {"about": "The film's energy with the dopants there, over that with them in its middle.", "in the top layer": {"r²SCAN+rVV10": -1.2, "r²SCAN": -1.194, "PBEsol": -1.153, "LDA": -1.172, "one-shot HSE06": -1.208, "methods_agree_on_the_sign": "yes"}, "in the second layer": {"r²SCAN+rVV10": -0.456, "r²SCAN": -0.416, "PBEsol": -0.445, "LDA": -0.528, "one-shot HSE06": -0.444, "methods_agree_on_the_sign": "yes"}}, "about_the_edges": "Against the vacuum beside each face. The film's own edges are its last filled and first empty levels, wherever in the film they lie.", "the_undoped_film's_own_edges_eV": {"r²SCAN+rVV10": {"top": {"ionisation_energy": 6.85, "electron_affinity": 2.96}, "bottom": {"ionisation_energy": 6.85, "electron_affinity": 2.95}, "gap": 3.89}, "one-shot HSE06": {"top": {"ionisation_energy": 7.6, "electron_affinity": 2.52}, "bottom": {"ionisation_energy": 7.59, "electron_affinity": 2.52}, "gap": 5.08}}, "about_the_sites": "Coordinations are Hoppe's effective ones, with their weighted bond lengths, and charges are Bader's. A vacancy's place is the undoped film's O site that is left over when the others are paired with the doped film's anions. Those often move so that two or more sites share the vacancy, and another of them, a few Å away, could then as well have been given.", "with_the_dopants": {"in the top layer": {"search": "PET-MAD relaxed 802 starts, of which 0 left the phase, and r²SCAN+rVV10 relaxed 1. Of PET-MAD's starts, 6 came from the forms that like dopants or hosts take.", "r²SCAN+rVV10_change_in_the_bonds_far_from_them_A": 0.0, "that_change_in_each_layer_from_the_top_A": [0.51, 0.08, 0.02, 0.01, 0.0, 0.0], "solution_energy_eV_per_Nd": {"r²SCAN+rVV10": -0.428, "r²SCAN": -0.423, "PBEsol": -0.455, "LDA": -0.525, "one-shot HSE06": -0.526, "methods_agree_on_the_sign": "yes"}, "change_from_the_undoped_film_in_the_top's_vacuum_over_the_bottom's_eV": {"r²SCAN+rVV10": -1.29, "r²SCAN": -1.29, "PBEsol": -1.25, "LDA": -1.25}, "the_film's_own_edges_eV": {"r²SCAN+rVV10": {"top": {"ionisation_energy": 5.56, "electron_affinity": 1.67}, "bottom": {"ionisation_energy": 6.85, "electron_affinity": 2.96}, "gap": 3.89}, "one-shot HSE06": {"top": {"ionisation_energy": 6.31, "electron_affinity": 1.36}, "bottom": {"ionisation_energy": 7.6, "electron_affinity": 2.64}, "gap": 4.95}}, "r²SCAN+rVV10_sites": [{"what": "Nd", "depth_under_the_top_layer_A": -0.28, "coordination": 5.9, "bond_A": 2.362, "bader_charge_e": 2.15}, {"what": "Nd", "depth_under_the_top_layer_A": -0.47, "distances_to_those_before_A": [3.6], "coordination": 5.0, "bond_A": 2.303, "bader_charge_e": 2.14}, {"what": "O vacancy", "depth_under_the_top_layer_A": -1.16, "distances_to_those_before_A": [3.73, 2.05]}]}, "in the second layer": {"search": "PET-MAD relaxed 895 starts, of which 2 left the phase, and r²SCAN+rVV10 relaxed 7. Of PET-MAD's starts, 10 came from the forms that like dopants or hosts take. The others ended +0.23, +0.35, +0.35, +0.48, +0.57 and +0.86 eV from this one.", "r²SCAN+rVV10_change_in_the_bonds_far_from_them_A": 0.07, "that_change_in_each_layer_from_the_top_A": [0.8, 0.58, 0.22, 0.11, 0.06, 0.04], "solution_energy_eV_per_Nd": {"r²SCAN+rVV10": 0.316, "r²SCAN": 0.355, "PBEsol": 0.253, "LDA": 0.118, "one-shot HSE06": 0.239, "methods_agree_on_the_sign": "yes"}, "change_from_the_undoped_film_in_the_top's_vacuum_over_the_bottom's_eV": {"r²SCAN+rVV10": -0.16, "r²SCAN": -0.17, "PBEsol": -0.18, "LDA": -0.17}, "the_film's_own_edges_eV": {"r²SCAN+rVV10": {"top": {"ionisation_energy": 6.68, "electron_affinity": 2.67}, "bottom": {"ionisation_energy": 6.84, "electron_affinity": 2.83}, "gap": 4.0}, "one-shot HSE06": {"top": {"ionisation_energy": 7.42, "electron_affinity": 2.22}, "bottom": {"ionisation_energy": 7.58, "electron_affinity": 2.38}, "gap": 5.2}}, "r²SCAN+rVV10_sites": [{"what": "Nd", "depth_under_the_top_layer_A": 2.97, "coordination": 7.4, "bond_A": 2.378, "bader_charge_e": 2.15}, {"what": "Nd", "depth_under_the_top_layer_A": 3.12, "distances_to_those_before_A": [3.68], "coordination": 7.2, "bond_A": 2.372, "bader_charge_e": 2.16}, {"what": "O vacancy", "depth_under_the_top_layer_A": -0.41, "distances_to_those_before_A": [4.95, 4.65]}]}, "in the middle": {"search": "PET-MAD relaxed 848 starts, of which 32 left the phase, and r²SCAN+rVV10 relaxed 3. Of PET-MAD's starts, 9 came from the forms that like dopants or hosts take. The others ended +0.10 and +0.13 eV from this one.", "r²SCAN+rVV10_change_in_the_bonds_far_from_them_A": 0.12, "that_change_in_each_layer_from_the_top_A": [0.07, 0.1, 0.51, 0.4, 0.18, 0.13], "solution_energy_eV_per_Nd": {"r²SCAN+rVV10": 0.773, "r²SCAN": 0.771, "PBEsol": 0.697, "LDA": 0.646, "one-shot HSE06": 0.682, "methods_agree_on_the_sign": "yes"}, "change_from_the_undoped_film_in_the_top's_vacuum_over_the_bottom's_eV": {"r²SCAN+rVV10": 0.28, "r²SCAN": 0.28, "PBEsol": 0.25, "LDA": 0.26}, "the_film's_own_edges_eV": {"r²SCAN+rVV10": {"top": {"ionisation_energy": 6.82, "electron_affinity": 3.22}, "bottom": {"ionisation_energy": 6.54, "electron_affinity": 2.93}, "gap": 3.61}, "one-shot HSE06": {"top": {"ionisation_energy": 7.57, "electron_affinity": 2.82}, "bottom": {"ionisation_energy": 7.29, "electron_affinity": 2.53}, "gap": 4.75}}, "r²SCAN+rVV10_sites": [{"what": "Nd", "depth_under_the_top_layer_A": 9.47, "coordination": 7.1, "bond_A": 2.378, "bader_charge_e": 2.17}, {"what": "Nd", "depth_under_the_top_layer_A": 6.24, "distances_to_those_before_A": [3.81], "coordination": 7.5, "bond_A": 2.405, "bader_charge_e": 2.17}, {"what": "O vacancy", "depth_under_the_top_layer_A": 7.64, "distances_to_those_before_A": [3.67, 1.95]}]}}, "r²SCAN+rVV10_structure_with_the_dopants_in_the_top_layer": {"cell_A": [[6.76, 0.0, 0.0], [3.255, 6.566, 0.0], [0.0, 0.0, 32.1]], "fractional_positions": {"O": "0.3445 0.4844 0.7826; 0.8355 0.9662 0.7790; 0.1114 0.1703 0.7726; 0.8250 0.5652 0.7625; 0.4901 0.1646 0.7264; 0.0595 0.6948 0.7183; 0.4557 0.7889 0.7139; 0.8034 0.2311 0.6907; 0.1520 0.3541 0.6785; 0.7228 0.8756 0.6688; 0.4017 0.5201 0.6557; 0.1290 0.8964 0.6457; 0.8062 0.5447 0.6293; 0.3643 0.0693 0.6245; 0.7267 0.1870 0.6119; 0.1071 0.5953 0.5895; 0.4629 0.7193 0.5789; 0.0228 0.2416 0.5727; 0.7060 0.8894 0.5587; 0.4289 0.2648 0.5453; 0.1112 0.9122 0.5309; 0.6708 0.4352 0.5246; 0.0268 0.5592 0.5127; 0.4116 0.9622 0.4922; 0.7681 0.0861 0.4800; 0.3281 0.6089 0.4737; 0.0099 0.2568 0.4596; 0.7328 0.6313 0.4461; 0.4158 0.2794 0.4324; 0.9750 0.8020 0.4260; 0.3321 0.9269 0.4143; 0.7129 0.3317 0.3928; 0.0750 0.4513 0.3814; 0.6311 0.9780 0.3752; 0.3171 0.6225 0.3616; 0.0377 0.0006 0.3479; 0.7243 0.6479 0.3336; 0.2792 0.1716 0.3267; 0.6376 0.2838 0.3147; 0.0286 0.6951 0.2951; 0.3796 0.8259 0.2842; 0.9341 0.3500 0.2780; 0.6110 0.9943 0.2538; 0.3426 0.3565 0.2452; 0.0436 0.0238 0.2341; 0.5775 0.5353 0.2309; 0.9554 0.6676 0.2174", "Nd": "0.2082 0.8291 0.7667; 0.7152 0.3035 0.7605", "Zr": "0.1697 0.3846 0.7461; 0.7253 0.8406 0.7343; 0.5216 0.2130 0.6615; 0.0486 0.6564 0.6512; 0.4807 0.7611 0.6490; 0.0007 0.2082 0.6407; 0.8234 0.5785 0.5623; 0.3493 0.0267 0.5547; 0.7852 0.1272 0.5492; 0.3109 0.5759 0.5406; 0.1299 0.9462 0.4635; 0.6544 0.3928 0.4555; 0.0886 0.4953 0.4506; 0.6131 0.9420 0.4424; 0.4331 0.3133 0.3656; 0.9585 0.7624 0.3572; 0.3982 0.8575 0.3511; 0.9163 0.3138 0.3438; 0.2570 0.1293 0.2620; 0.7466 0.6795 0.2618; 0.6977 0.2374 0.2533; 0.2108 0.6808 0.2449"}}, "notes_on_the_results": {"doubts": ["With the dopants in the second layer, the O vacancy has ended at or partly at the top face, so the values there include its own segregation."]}, "run_times": ["a crystal's r²SCAN+rVV10 relaxation in VASP, with steps from PET-MAD (12 atoms): 274 s on 16 vCPUs (AMD EPYC).", "a search of the faces with the learned potential PET-MAD, 2 runs (72 atoms): 107 to 313 s each on 16 vCPUs (Intel Xeon).", "a film's r²SCAN+rVV10 relaxation in VASP, with steps from PET-MAD, 12 runs (71 to 72 atoms): 894 to 1,893 s each on 16 vCPUs (AMD EPYC, Intel Xeon).", "a search of the dopants' sites with the learned potential PET-MAD, 12 runs (71 atoms): 282 to 571 s each on 32 vCPUs (AMD EPYC, Intel Xeon).", "a search of the dopants' sites with the learned potential PET-MAD, 5 runs (71 atoms): 29 to 142 s each on 8 vCPUs (AMD EPYC, Intel Xeon).", "a film's single points in VASP, in r²SCAN+rVV10, r²SCAN, PBEsol and the LDA, with Bader's charges by critic2, 4 runs (71 to 72 atoms): 1,437 to 2,084 s each on 16 vCPUs (AMD EPYC, Intel Xeon).", "a film's one-shot HSE06 single point in VASP, after one in r²SCAN+rVV10, 4 runs (71 to 72 atoms): 1,003 to 1,477 s each on 32 vCPUs (AMD EPYC, Intel Xeon).", "a crystal's single points in VASP, in r²SCAN+rVV10, r²SCAN, PBEsol and the LDA, with Bader's charges by critic2, 2 runs (5 to 12 atoms): 89 to 253 s each on 8 vCPUs (AMD EPYC).", "a crystal's one-shot HSE06 single point in VASP, after one in r²SCAN+rVV10, 3 runs (5 to 12 atoms): 54 to 276 s each on 8 vCPUs (AMD EPYC).", "a crystal's r²SCAN+rVV10 relaxation in VASP, with steps from PET-MAD (5 atoms): 235 s on 8 vCPUs (AMD EPYC).", "a crystal's single points in VASP, in r²SCAN+rVV10, r²SCAN, PBEsol and the LDA, with Bader's charges by critic2 (12 atoms): 179 s on 16 vCPUs (AMD EPYC)."]}